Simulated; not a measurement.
{"formula": "RbBa(CO3)F", "space_group": "P-6m2", "property": "electric field gradients and quadrupole couplings", "method": {"name": "r²SCAN", "program": "dft", "known_error": "In our tests on 74 crystals, 83 quadrupole couplings of various elements lay typically 10% from the measured ones, and within 25% four times in five, though small ones can be far off."}, "notes": ["The gradients are for atoms at rest. Vzz is the tensor's principal value of largest size. A coupling is the size of eQVzz/h, for the isotope's tabulated quadrupole moment Q (Stone, IAEA, INDC(NDS)-0833, 2021).", "The remaining notes are on the crystal's structure and ground state.", "The gap in r²SCAN is typically 20 to 30% too narrow, by our tests."], "caution": "Some of these results are doubtful; see the notes after them.", "values": {"sites": {"Rb": {"Vzz_1e21_V_per_m2": -2.96, "asymmetry": 0.0, "Vzz_axis": "along c", "isotope": "87Rb", "quadrupole_coupling_size_MHz": 9.56, "highest_NQR_line_MHz": 4.78}, "Ba": {"Vzz_1e21_V_per_m2": -0.185, "asymmetry": 0.0, "isotope": "137Ba", "quadrupole_coupling_size_MHz": 1.05, "highest_NQR_line_MHz": 0.527}, "C": {"Vzz_1e21_V_per_m2": 3.17, "asymmetry": 0.0}, "O": {"Vzz_1e21_V_per_m2": -11.6, "asymmetry": 0.98, "isotope": "17O", "quadrupole_coupling_size_MHz": 7.16, "highest_NQR_line_MHz": 1.9}, "F": {"Vzz_1e21_V_per_m2": -1.79, "asymmetry": 0.0}}}, "structure": {"cell": {"a": 5.526, "c": 5.052}, "sites": [["Rb", "1a", 0, 0, 0], ["Ba", "1d", "1/3", "2/3", 0.5], ["C", "1f", "2/3", "1/3", 0.5], ["O", "3k", 0.8017, 0.1983, 0.5], ["F", "1c", "1/3", "2/3", 0]], "relaxed_in": "r²SCAN", "starting_structure": "a calculated one from the Alexandria database"}, "ground_state": {"method": "r²SCAN", "program": "dft", "energy_above_hull_meV_per_atom": 22, "magnetic_order": "none"}, "notes_on_the_results": {"notes": ["Where the asymmetry is near 1, Vzz's sign and axis say little."]}, "run_times": {"this_property": ["r²SCAN single point with electric field gradients (7 atoms, 392 k-points): 11 s on 4 vCPUs (Intel Xeon)."]}}